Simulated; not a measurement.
{"formula": "BaPtAs", "space_group": "I4_1md", "property": "relaxed structure and formation energy", "method": {"name": "r²SCAN+rVV10", "program": "our DFT code"}, "notes": ["A learned potential took the relaxation's first steps, and DFT finished it. No distortion of lower symmetry was looked for, except any that an order of spins or orbitals brings, so the crystal may be unstable against one.", "The values with spin–orbit coupling rest on a further run, with no atom moved. All the others leave it out. In our tests on six compounds, our DFT code and VASP differed by 0.01 eV per atom on average in the coupling's effect on the formation energy.", "The hull is built from a list of measured and predicted phases of these elements, in the same method. Most of those were relaxed by a learned potential and then loosely by DFT, which in a few left the potential's cell as it was.", "In our tests the cohesive energies of 22 transition metals missed by 0.4 eV per atom on average, and a compound carries its elements' errors in proportion.", "The states at the Fermi level are averaged over about 0.1 eV.", "The formation energy is relative to bcc Ba, fcc Pt and grey As."], "values": {"formation_energy_eV_per_atom": -1.11, "energy_above_hull_meV_per_atom": 37, "cohesive_energy_eV_per_atom": 4.91, "band_gap_eV": 0.0, "states_at_fermi_level_per_eV_per_atom": 0.5, "unenhanced_sommerfeld_coefficient_mJ_per_K2_per_mol_of_atoms": 1.18, "density_g_per_cm3": 8.99, "volume_Å3_per_atom": 25.08, "magnetic_order": "none", "formation_energy_with_spin_orbit_eV_per_atom": -1.083, "band_gap_with_spin_orbit_eV": 0.0, "states_at_fermi_level_with_spin_orbit_per_eV_per_atom": 0.51, "dimensions_of_bonding": 3, "is_polar": true, "nearest_neighbours_Å": {"Pt–As": 2.51, "Ba–Pt": 3.34}, "neighbours": {"Ba": "6 Pt (2 at 3.34 and 4 at 3.41 Å) and 6 As (2 at 3.38 and 4 at 3.39 Å) [BaAs₆ trigonal prism]", "Pt": "3 As (1 at 2.51 and 2 at 2.56 Å) and 6 Ba (2 at 3.34 and 4 at 3.41 Å) [PtAs₃ trigonal plane]", "As": "3 Pt (1 at 2.51 and 2 at 2.56 Å) and 6 Ba (2 at 3.38 and 4 at 3.39 Å)"}, "lowest_mixture_of_other_formulas": [{"formula": "Ba3Pt4As4", "space_group": "Immm", "share_of_atoms": 0.458, "formation_energy_eV_per_atom": -0.985, "structure_is_from": "Alexandria"}, {"formula": "Ba2PtAs2", "space_group": "C2/m", "share_of_atoms": 0.417, "formation_energy_eV_per_atom": -1.171, "structure_is_from": "Alexandria"}, {"formula": "BaPt2", "space_group": "Fd-3m", "share_of_atoms": 0.125, "formation_energy_eV_per_atom": -0.863, "structure_is_from": "the Materials Project"}], "energy_above_that_mixture_meV_per_atom": -63}, "structure": {"cell": {"a": 4.469, "c": 15.066}, "sites": [["Ba", "4a", 0, 0, 0], ["Pt", "4a", 0, 0, 0.4145], ["As", "4a", 0, 0, 0.5814]], "relaxed_in": "r²SCAN+rVV10", "before_relaxation": {"source": "a calculated one from the Alexandria database", "space_group": "I4_1md", "cell": {"a": 4.534, "c": 15.245}, "sites": [["Ba", "4a", 0, 0, 0], ["Pt", "4a", 0, 0, 0.4149], ["As", "4a", 0, 0, 0.5817]]}}, "notes_on_the_results": {"notes": ["Through its 6 As, Ba shares faces with 2 Ba, edges with 6 Ba and 6 Pt, and corners with 12 Ba (Ba–As–Ba 135 to 138°) and 6 Pt. Through its 3 As, Pt shares edges with 6 Ba, and corners with 6 Ba and 6 Pt (Pt–As–Pt 119 to 121°).", "The crystal lies 37 meV per atom above another structure of this formula, one from the Materials Project in space group P2_13. That structure has a formation energy of −1.148 eV per atom and 25.4 Å³ per atom, and is listed with 12 atoms in its primitive cell. On its own mesh of k-points, that structure's gap is zero in r²SCAN+rVV10. The Materials Project or the COD lists a sample in that space group.", "No lower state came from starting with parallel or opposed spins."], "on_the_method": {"known_error": "On compounds with a large volume per atom in our tests, it missed measured formation enthalpies by 0.06 eV per atom and volumes by 1.7% on average. Its competing phases and elements may have used any of our builds. Put on one zero, their energies agreed within 0.13 meV per atom in nine of ten, but about one magnetic run in fifty ended in another state."}}, "run_times": {"relaxation_and_ground_state": ["The learned potential PET-MAD, first guess at the structure, which DFT may not use (6 atoms): 10 s on 4 vCPUs (Intel Xeon).", "Our DFT code, r²SCAN+rVV10 single point, 8 runs (6 atoms): from 13 s (75 k-points, spin-polarised) to 52 s (243 k-points, spin-polarised, light settings) on 4 vCPUs (Intel Xeon), summing to 4.2 min.", "Our DFT code, r²SCAN+rVV10 single point, 2 runs (spin-polarised, light settings): 21 s (12 atoms, 128 k-points) and 45 s (24 atoms, 64 k-points) on 16 vCPUs (Intel Xeon).", "Our DFT code, r²SCAN+rVV10 relaxation (6 atoms, 243 k-points, 5 steps): 27 s on 4 vCPUs (Intel Xeon).", "Our DFT code, r²SCAN+rVV10 single point with band energies (6 atoms, 400 k-points, bands at 172 k-points): 22 s on 16 vCPUs (Intel Xeon).", "Our DFT code, r²SCAN+rVV10 single point with density of states (6 atoms, 147 k-points, 1,176-point k-mesh for the density of states): 63 s on 4 vCPUs (Intel Xeon).", "Our DFT code, r²SCAN+rVV10+SOC single point with density of states (6 atoms, 147 k-points, 1,176-point k-mesh for the density of states): 48 s on 16 vCPUs (Intel Xeon).", "Together these used 60 vCPU-minutes."]}}